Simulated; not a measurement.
{"formula": "CoZn6", "space_group": "Cmmm", "property": "orbital make-up of the electronic states", "method": {"name": "r²SCAN, with Löwdin's projections of the states", "program": "our DFT code", "known_error": "In our tests on 61 crystals, our DFT code and VASP agreed within 0.05 eV on a centre and 1 point on a share nine times in ten, but another choice of orbitals often changes a share by 10 to 60% of itself, and typically moves a centre by 0.1 eV, or by 0.3 for an early metal's d and 0.7 for a metal's p."}, "notes": ["Our DFT code projects the states on free atoms' orbitals, made orthogonal by Löwdin's method, and our own script averages over energy, so counts and shares are approximate.", "A shell's centre is the mean energy of the middle 80% of its filled states, over all its element's atoms, and its marks are the means around their 10% and 90% points. Its count includes its share of the bonds, so a formally empty shell has one too.", "In our tests against measurement (in arXiv:1505.05245 and arXiv:2007.11150), r²SCAN put the d states of Zn and Cd 1.6 to 3.2 eV too high.", "Energies are from the Fermi level, and states are counted down to −12 eV, or −17 for Zn 3d. A shell may have gaps between its marks, so its centre is a mean and needn't be a level. Weight in a distant band can pull a mark far out, and the centre too.", "Densities of states are of both spins, and are converged to about 5%, except beside narrow peaks and in dips. Those at the Fermi level are averaged over about 0.1 eV, so beside a steep edge they take in its tail.", "The remaining notes are on the crystal's structure and ground state.", "r²SCAN puts the magnetic metals Cr, Fe and Co too low in energy beside many of their compounds, so one that has been made can seem unstable, most of all where that element is among its competing phases.", "r²SCAN can give a metal moments that are too large, or that the real one lacks, and can choose the wrong order."], "caution": "Some of these results are doubtful; see the notes after them.", "structure": {"cell": {"a": 6.53, "b": 7.693, "c": 3.938}, "sites": [["Co", "2a", 0, 0, 0], ["Zn", "4e", 0.25, 0.25, 0], ["Zn", "4h", 0.3049, 0, 0.5], ["Zn", "4j", 0, 0.2039, 0.5]], "relaxed_in": "r²SCAN", "starting_structure": "a calculated one from the Alexandria database"}, "values": {"filled_shells": {"Co 3d": {"electrons_per_atom": 8.2, "centre_eV": -1.82, "lower_mark_eV": -3.3, "upper_mark_eV": -0.6}, "Zn 3d": {"electrons_per_atom": 10.0, "centre_eV": -7.65, "lower_mark_eV": -8.4, "upper_mark_eV": -7.0}}, "states_at_the_fermi_level_per_eV_per_atom": 0.29, "mean_states_per_eV_per_atom_in_ranges_from_the_fermi_level": {"−1.5 to 0 eV": 0.53, "−0.3 to 0 eV": 0.26, "0 to 0.3 eV": 0.32, "0 to 1.5 eV": 0.27}, "shares_at_the_fermi_level_percent": {"Co 3d": 43, "Zn 3d": 2, "the rest": 55}, "states_at_the_fermi_level_per_eV_per_atom_of_its_element": {"Co 3d": 0.88, "Zn 3d": 0.007}}, "ground_state": {"method": "r²SCAN", "program": "our DFT code", "energy_above_hull_meV_per_atom": 53, "magnetic_order": "antiferromagnetic"}, "notes_on_the_results": {"notes": ["Within 1.5 eV of the Fermi level the density of states, per eV and atom and averaged over about 0.1 eV, is highest (0.73) at −1.05 eV. It stays above half of that from −2.93 to −0.38 eV, which reaches beyond those 1.5 eV. Within 1.5 eV of the Fermi level it is lowest (0.18) at +1.35 eV.", "The rest of the states lies in shells that aren't named, such as most elements' outer s, or in no orbital, as between the atoms. At the Fermi level it is so large that the named shells are a poor description. Most metals' empty p shells aren't projected on, so their neighbours' counts and shares take in part of that weight.", "The remaining notes are on the crystal's structure and ground state.", "The crystal's relaxation moved far from the starting structure.", "The crystal's relaxation began in space group Cmcm with 14 atoms in the primitive cell, and ended within 0.03 Å of the higher symmetry of space group Cmmm."]}, "run_times": {"this_property": ["Our DFT code, r²SCAN single point with density of states (28 atoms, 140 k-points, 819-point k-mesh for the density of states, spin-polarised): 16 min on 16 vCPUs (AMD EPYC)."]}}